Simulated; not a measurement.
{"formula": "Co3Ni", "space_group": "Imm2", "property": "relaxed structure and formation energy", "method": {"name": "r²SCAN", "program": "dft", "known_error": "On magnetic metals in our tests, it missed measured formation enthalpies by 0.08 eV per atom and volumes by 2% on average. Its competing phases and elements may have used any of our builds. Put on one zero, their energies agreed within 0.13 meV per atom in nine of ten, but about one magnetic run in fifty ended in another state."}, "notes": ["A learned potential took the relaxation's first steps, and DFT finished it. No distortion of lower symmetry was looked for, except any that an order of spins or orbitals brings, so the crystal may be unstable against one.", "The hull is built from a list of measured and predicted phases of these elements, in the same method. Most of those were relaxed by a learned potential and then loosely by DFT, which in a few left the potential's cell as it was.", "In our tests the cohesive energies of 22 transition metals missed by 0.4 eV per atom on average, and a compound carries its elements' errors in proportion.", "The states at the Fermi level are averaged over about 0.1 eV.", "A label such as Co1 counts that element's sites, in the structure's order.", "The formation energy is relative to ferromagnetic fcc Co (lower in r²SCAN than its usual form) and ferromagnetic fcc Ni.", "r²SCAN puts the magnetic metals Cr, Fe and Co too low in energy beside many of their compounds, so one that has been made can seem unstable, most of all where that element is among its competing phases. In our tests, the formation energies of CoSb, Co₂P, Zr₂Co, HfCo₂, FeGe, FeSi and Cr₃Si lay about 0.1 to 0.2 eV per atom above measured ones, but those of Pt's alloys with Cr or Fe (CrPt₃, FePt, FePt₃ and Fe₃Pt) lay about as far below.", "r²SCAN can give a metal moments that are too large, or that the real one lacks, and can choose the wrong order."], "caution": "Some of these results are doubtful; see the notes after them.", "values": {"formation_energy_eV_per_atom": 0.007, "energy_above_hull_meV_per_atom": 28, "cohesive_energy_eV_per_atom": 4.7, "band_gap_eV": 0.0, "states_at_fermi_level_per_eV_per_atom": 0.81, "unenhanced_sommerfeld_coefficient_mJ_per_K2_per_mol_of_atoms": 1.91, "density_g_per_cm3": 9.2, "volume_Å3_per_atom": 10.63, "magnetic_order": "ferromagnetic", "kind_of_order_is_decided_in_this_method": true, "net_moment_μB_per_formula_unit": 6.15, "dimensions_of_bonding": 3, "is_polar": true, "nearest_neighbours_Å": {"Co–Co": 2.45, "Ni–Ni": 2.45}, "neighbours": {"Co1": "8 Co (4 at 2.45 and 4 at 2.47 Å) and 4 Ni (2 at 2.48 and 2 at 2.49 Å) [anticuboctahedron]", "Co2": "9 Co (3 at 2.45, 2 at 2.47 and 4 at 2.49 Å) and 3 Ni at 2.46 Å [anticuboctahedron]", "Ni": "2 Ni at 2.45 Å and 10 Co (6 at 2.46, 2 at 2.48 and 2 at 2.49 Å) [anticuboctahedron]"}, "lowest_mixture_of_other_formulas": [{"formula": "CoNi", "space_group": "Pmma", "share_of_atoms": 0.5, "formation_energy_eV_per_atom": -0.024, "structure_is_from": "our own calculations"}, {"formula": "Co", "share_of_atoms": 0.5}], "energy_above_that_mixture_meV_per_atom": 19}, "structure": {"cell": {"a": 2.448, "b": 8.028, "c": 4.326}, "sites": [["Co", "2a", 0, 0, 0], ["Co", "4d", 0, 0.2492, 0.3263], ["Ni", "2b", 0, 0.5, 1.0002]], "relaxed_in": "r²SCAN", "before_relaxation": {"source": "a calculated one from the Alexandria database", "space_group": "Imm2", "cell": {"a": 2.494, "b": 8.072, "c": 4.327}, "sites": [["Co", "2a", 0, 0, 0], ["Co", "4d", 0, 0.2507, 0.3326], ["Ni", "2b", 0, 0.5, 0.9994]]}}, "notes_on_the_results": {"notes": ["The crystal lies 28 meV per atom above another structure of this formula, one from the Materials Project in space group P6_3/mmc. That structure has a formation energy of −0.021 eV per atom and 10.6 Å³ per atom, and is listed with 8 atoms in its primitive cell. On its own mesh of k-points, that structure's gap is zero in r²SCAN."]}, "run_times": {"relaxation_and_ground_state": ["The learned potential PET-OMat, first guess at the structure, which DFT may not use (4 atoms): 9 s on 4 vCPUs (AMD EPYC).", "r²SCAN single point, 14 runs: from 13 s (4 atoms, 243 k-points, spin-polarised) to 33 s (8 atoms, 384 k-points, spin-polarised, light settings) on 4 vCPUs (Intel Xeon), summing to 5.6 min.", "r²SCAN single point, 2 runs (8 atoms, spin-polarised): 26 s (384 k-points, light settings) and 30 s (960 k-points) on 16 vCPUs (Intel Xeon).", "r²SCAN relaxation, 5 runs (spin-polarised): from 8 s (4 atoms, 960 k-points, 6 steps) to 2.2 min (8 atoms, 448 k-points, 14 steps) on 16 vCPUs, summing to 4.8 min.", "r²SCAN single point with band energies (4 atoms, 5,184 k-points, bands at 766 k-points, spin-polarised): 25 s on 16 vCPUs (AMD EPYC).", "Together these used 2.0 vCPU-hours."]}}